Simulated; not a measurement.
{"material": "Pbcn W₂C(111) on Fm-3m TiC(100)", "family": "joints between two conductors", "design": {"substrate": "TiC", "film": "W2C", "fit": 1}, "method": "One abrupt interface between two stoichiometric slabs in vacuum, at 0 K, with the film strained to the substrate. Indices are on the axes of each space group's standard setting. Each crystal was relaxed beforehand in r²SCAN+rVV10 in VASP. The learned potential PET-MAD ranked its faces and endings, and with D3 chose the arrangement, and but for magnetic metals and some other magnets set the film's thinning and inner displacements and each slab's far face, which DFT holds as they are. r²SCAN+rVV10 in our DFT code (PAW, 480 eV, dipole correction) relaxed up to 6 Å on each side of the interface, and the same atoms of each slab alone, for up to three pairs of endings. The values are those of the pair with the highest work of separation less the cost of its two cuts, which is the potential's less what the bare slabs gain in DFT.", "check_against_measurements": {"summary": "The works were compared with published values for 30 pairs. The 6 pairs of solid elements, whose values rest on estimated surface energies, were 0.27 J/m² off (root mean square), but the 24 of a metal on a carbide, nitride or boride, mostly measured as liquid drops and then raised by 28% (the median by which the solid metals' calculated surface energies exceed their liquids' measured surface tensions), were 1.3 J/m² too high on average, and their differences hardly beat predicting none (1.15 against 1.26 J/m²). The work functions of 41 faces, nearly all of elements, were 0.31 eV off, and 0.11 eV too low on average. Works between other compounds, and the distance, are unchecked. About a fifth of the library was added after this comparison: most of its magnets, ordered alloys and semimetals, every crystal of over 24 atoms, and those with Pr, Nd or a noble gas.", "properties": {"work of separation": {"bar": "missed, with an error in a change of 1.18 J/m², against a bar of 0.45 and 1.44 for predicting no change", "least_change_taken_as_resolved": "1.45 J/m²"}, "contact potential": {"bar": "missed, with an error in a change of 0.41 eV, against a bar of 0.30 and 0.82 for predicting no change", "least_change_taken_as_resolved": "0.45 eV"}}}, "warnings": ["Nothing tests how far the two crystals would react in time, or whether this interface could be grown. Other faces, endings or oxygen contents can give very different values."], "substrate": {"formula": "TiC", "space_group": "Fm-3m", "lattice_lengths_A": [4.326, 4.326, 4.326], "face": "(100)", "cells_in_the_ending": 1, "outer_planes_before_relaxing": "TiC, TiC at 2.2 Å", "on_the_relaxed_bare_face": "each element's outermost atom lies at a depth of 0.0 Å for C and 0.1 Å for Ti", "bare_work_function_eV": 4.59}, "film": {"formula": "W2C", "space_group": "Pbcn", "lattice_lengths_A": [4.705, 6.063, 5.194], "face": "(111)", "cells_in_the_ending": 1, "outer_planes_before_relaxing": "W₂, W₂ at 0.9 Å, WC₂ at 1.3 Å, WC₂ at 1.9 Å", "on_the_relaxed_bare_face": "each element's outermost atom lies at a depth of 0.0 Å for W and 0.8 Å for C", "note": "The lattice lengths are the unstrained crystal's, and the bare levels the strained film's.", "bare_work_function_eV": 4.46}, "fit": "2 cells of W₂C(111) on 10 of TiC(100), with [10-1] along [01-3], in 93.6 Å² and 216 atoms; the film is strained by +0.1% and −4.7% in the plane and +2.4% along its normal", "values": {"work_of_separation_J_per_m2": 3.85, "shortest_distance_across_A": 1.98, "contact_potential_eV": -0.12}, "standard_errors": {}, "definitions": {"work_of_separation_J_per_m2": "The energy to part the interface into two relaxed slabs, with the film still strained.", "shortest_distance_across_A": "The shortest distance between an atom of the substrate and one of the film.", "contact_potential_eV": "The film's work function less the substrate's, on the bare faces that join."}, "search": ["the learned potential PET-MAD, with D3's dispersion, relaxed 48 placings of 3 pairs of endings, and has a work of separation of 4.38 J/m² for this one", "TiC ends, before relaxing and in one cell of its face, in TiC, TiC at 2.2 Å", "W₂C ends, before relaxing and in one cell of its face, in W₂, W₂ at 0.9 Å, WC₂ at 1.3 Å, WC₂ at 1.9 Å"], "other_endings": ["in the same DFT with W₂C ending in W, W₂ at 0.7 Å, WC₂ at 1.1 Å, WC₂ at 1.7 Å (the cut goes through a plane of W₂, and leaves it partly filled, with W), which ranks 0.44 J/m² behind: contact potential −0.34 eV and work of separation 3.35 J/m², with a bare work function of 4.24 eV for W₂C and W–C nearest across (its joined cell's furthest atom, of W, moved 0.44 Å)", "in the same DFT with W₂C ending in W₂, WC₂ at 0.5 Å, WC₂ at 1.2 Å, W₂ at 1.6 Å, which ranks 0.76 J/m² behind: contact potential −0.20 eV and work of separation 3.10 J/m², with a bare work function of 4.39 eV for W₂C and W–C nearest across (its joined cell's furthest atom, of W, moved 0.44 Å)"], "bonding": "shortest distance across 1.98 Å (W–C, the film's atom first); contacts within 1.17 times their covalent radii and 0.7 Å of both atoms' shortest: W–C 9.6 per nm² at 1.98–2.36 Å, W–Ti 9.6 per nm² at 2.67–3.68 Å, C–Ti 1.1 per nm² at 2.70 Å", "structure": {"cell_A": [[3.059, 6.118, 0.0], [-12.236, 6.118, 0.0], [0.0, 0.0, 38.4]], "symbols": "Ti C Ti C Ti C Ti C Ti C Ti C Ti C Ti C Ti C Ti C Ti C Ti C Ti C Ti C Ti C Ti C Ti C Ti C Ti C Ti C Ti C Ti C Ti C Ti C Ti C Ti C Ti C Ti C Ti C Ti C Ti C Ti C Ti C Ti C Ti C Ti C Ti C Ti C Ti C Ti C Ti C Ti C Ti C Ti C Ti C Ti C Ti C Ti C Ti C Ti C Ti C Ti C Ti C Ti C Ti C Ti C Ti C Ti C Ti C Ti C W W C C W W C C W W W W W W C C W W C C W W W W W W C C W W C C W W W W W W C C W W C C W W W W W W C C W W C C W W W W W W C C W W C C W W W W W W C C W W C C W W W W W W C C W W C C W W W W", "substrate_atoms": 120, "positions_from_the_learned_potential_A": [[-7.65, 7.65, 7.32], [-9.18, 6.12, 7.22], [-9.18, 6.12, 9.41], [-7.65, 7.65, 9.39], [-7.65, 7.65, 11.55], [-9.18, 6.12, 11.54], [-9.17, 6.11, 13.73], [-7.64, 7.64, 13.75], [-7.64, 7.64, 15.92], [-9.18, 6.1, 15.95], [-9.23, 6.04, 18.1], [-7.63, 7.64, 18.31], [-7.65, 10.71, 7.32], [-9.18, 9.18, 7.22], [-9.18, 9.18, 9.41], [-7.65, 10.71, 9.39], [-7.65, 10.71, 11.55], [-9.18, 9.18, 11.54], [-9.17, 9.17, 13.72], [-7.64, 10.7, 13.74], [-7.66, 10.69, 15.93], [-9.18, 9.16, 15.89], [-9.23, 9.18, 17.95], [-7.76, 10.69, 18.2], [-4.59, 4.59, 7.32], [-3.06, 9.18, 7.22], [-6.12, 3.06, 9.41], [-4.59, 4.59, 9.39], [-4.59, 4.59, 11.55], [-3.06, 9.18, 11.54], [-6.13, 3.08, 13.69], [-4.59, 4.6, 13.71], [-4.56, 4.61, 15.85], [-6.08, 3.07, 15.82], [-5.99, 3.1, 17.83], [-4.49, 4.63, 18.11], [-4.59, 7.65, 7.32], [-6.12, 6.12, 7.22], [-6.12, 6.12, 9.41], [-4.59, 7.65, 9.39], [-4.59, 7.65, 11.55], [-6.12, 6.12, 11.54], [-6.12, 6.13, 13.72], [-4.59, 7.66, 13.72], [-4.56, 7.67, 15.89], [-6.1, 6.14, 15.93], [-6.0, 6.17, 18.0], [-4.46, 7.66, 18.02], [-7.65, 4.59, 7.32], [-6.12, 9.18, 7.22], [-6.12, 9.18, 9.41], [-7.65, 4.59, 9.39], [-7.65, 4.59, 11.55], [-6.12, 9.18, 11.54], [-6.12, 9.18, 13.73], [-7.65, 4.59, 13.72], [-7.66, 4.61, 15.89], [-6.12, 9.17, 15.97], [-6.07, 9.16, 18.08], [-7.59, 4.58, 17.99], [-1.53, 4.59, 7.32], [-3.06, 3.06, 7.22], [-3.06, 3.06, 9.41], [-1.53, 4.59, 9.39], [-1.53, 4.59, 11.55], [-3.06, 3.06, 11.54], [-3.06, 3.07, 13.69], [-1.53, 4.59, 13.7], [-1.52, 4.6, 15.81], [-3.07, 3.06, 15.88], [-2.98, 3.09, 18.0], [-1.5, 4.58, 18.01], [-1.53, 7.65, 7.32], [-3.06, 6.12, 7.22], [-3.06, 6.12, 9.41], [-1.53, 7.65, 9.39], [-1.53, 7.65, 11.55], [-3.06, 6.12, 11.54], [-3.07, 6.12, 13.69], [-1.53, 7.65, 13.7], [-1.51, 7.66, 15.75], [-3.03, 6.13, 15.84], [-2.96, 6.05, 17.9], [-1.53, 7.67, 18.61], [-10.71, 7.65, 7.32], [3.06, 6.12, 7.22], [-0.0, 0.0, 9.41], [-10.71, 7.65, 9.39], [-10.71, 7.65, 11.55], [3.06, 6.12, 11.54], [-9.17, 12.22, 13.71], [-10.7, 7.63, 13.7], [-10.7, 7.61, 15.86], [3.04, 6.1, 15.85], [2.94, 6.14, 17.91], [-10.75, 7.58, 17.97], [1.53, 4.59, 7.32], [-0.0, 3.06, 7.22], [-0.0, 3.06, 9.41], [1.53, 4.59, 9.39], [1.53, 4.59, 11.55], [-0.0, 3.06, 11.54], [0.01, 3.05, 13.69], [1.53, 4.58, 13.69], [1.51, 4.58, 15.83], [-0.01, 3.04, 15.81], [-0.11, 2.99, 17.84], [1.44, 4.57, 17.91], [-1.53, 1.53, 7.32], [-0.0, 6.12, 7.22], [-0.0, 6.12, 9.41], [-1.53, 1.53, 9.39], [-1.53, 1.53, 11.55], [-0.0, 6.12, 11.54], [0.01, 6.11, 13.69], [-1.53, 1.52, 13.7], [-1.57, 1.53, 15.81], [-0.03, 6.13, 15.86], [-0.03, 6.12, 17.96], [-1.59, 1.52, 17.98], [-7.02, 4.4, 31.11], [-7.74, 7.34, 30.91], [-3.25, 8.6, 31.04], [-8.76, 5.58, 31.18], [-6.67, 10.0, 30.47], [-2.73, 6.74, 30.33], [-5.98, 8.02, 30.27], [-3.83, 4.99, 30.34], [-4.72, 3.18, 29.87], [-5.46, 6.08, 29.69], [-4.42, 8.75, 29.17], [-8.17, 5.5, 28.92], [-7.1, 8.16, 28.3], [-3.22, 4.89, 28.09], [-6.52, 6.2, 27.87], [-4.25, 3.13, 27.83], [-2.22, 7.46, 27.62], [-5.92, 4.29, 27.31], [-9.21, 5.56, 27.06], [-3.87, 8.62, 27.08], [-4.88, 6.85, 26.8], [-5.56, 9.72, 26.6], [-7.58, 6.31, 26.02], [-3.69, 2.97, 25.81], [-2.62, 5.64, 25.23], [-3.3, 8.52, 25.03], [-6.67, 9.83, 24.81], [-4.33, 6.77, 24.74], [-5.32, 4.97, 24.54], [-6.01, 7.92, 24.24], [-4.7, 3.06, 23.95], [-7.0, 6.13, 24.03], [-8.05, 4.37, 23.86], [-8.73, 7.23, 23.52], [-7.71, 10.01, 22.96], [-3.76, 6.54, 22.7], [-5.79, 3.16, 22.16], [-6.46, 6.03, 22.01], [-2.16, 7.29, 21.64], [-7.54, 4.25, 21.91], [-5.52, 8.6, 21.58], [-9.17, 5.44, 21.3], [-4.96, 6.7, 20.84], [-7.11, 9.6, 20.87], [-7.96, 7.77, 20.3], [-4.43, 4.79, 20.23], [-3.42, 7.65, 19.96], [-7.15, 4.34, 19.89], [0.63, 4.4, 31.11], [-0.09, 7.34, 30.91], [-10.9, 8.6, 31.04], [-1.11, 5.58, 31.18], [-2.08, 3.88, 30.47], [-10.37, 6.74, 30.33], [-1.39, 1.91, 30.27], [-8.42, 11.11, 30.34], [-9.31, 9.3, 29.87], [2.19, 6.08, 29.69], [0.17, 2.63, 29.17], [-0.52, 5.5, 28.92], [-2.52, 2.04, 28.3], [-7.81, 11.01, 28.09], [1.12, 6.2, 27.87], [-8.84, 9.25, 27.83], [-9.86, 7.46, 27.62], [1.72, 4.29, 27.31], [-1.56, 5.56, 27.06], [0.72, 2.5, 27.08], [-0.3, 0.73, 26.8], [-0.98, 3.6, 26.6], [0.07, 6.31, 26.02], [-8.28, 9.09, 25.81], [-10.3, 5.7, 25.24], [-10.99, 8.55, 25.02], [-2.07, 3.71, 24.72], [0.23, 0.67, 24.72], [2.26, 5.02, 24.53], [-1.43, 1.81, 24.15], [-9.3, 9.19, 24.01], [0.62, 6.14, 23.93], [-0.42, 4.37, 23.66], [-1.08, 7.23, 23.46], [-3.12, 3.83, 22.8], [-11.41, 6.61, 22.67], [-10.39, 9.31, 22.26], [1.18, 6.17, 21.84], [-9.66, 7.45, 21.67], [0.13, 4.35, 21.66], [-0.91, 2.55, 21.32], [-1.61, 5.34, 21.02], [-0.25, 0.62, 20.72], [-2.62, 3.58, 20.6], [-3.66, 1.85, 20.53], [-8.55, 10.91, 20.29], [-10.82, 7.64, 19.98], [1.18, 4.24, 19.87]], "relaxed_positions_A": [[-7.65, 7.65, 7.32], [-9.18, 6.12, 7.22], [-9.18, 6.12, 9.41], [-7.65, 7.65, 9.39], [-7.65, 7.65, 11.55], [-9.18, 6.12, 11.54], [-9.18, 6.11, 13.72], [-7.64, 7.64, 13.75], [-7.65, 7.64, 15.88], [-9.18, 6.11, 15.94], [-9.23, 6.06, 18.09], [-7.62, 7.65, 18.33], [-7.65, 10.71, 7.32], [-9.18, 9.18, 7.22], [-9.18, 9.18, 9.41], [-7.65, 10.71, 9.39], [-7.65, 10.71, 11.55], [-9.18, 9.18, 11.54], [-9.17, 9.17, 13.71], [-7.64, 10.7, 13.74], [-7.66, 10.69, 15.89], [-9.17, 9.16, 15.9], [-9.23, 9.18, 17.97], [-7.75, 10.7, 18.21], [-4.59, 4.59, 7.32], [-3.06, 9.18, 7.22], [-6.12, 3.06, 9.41], [-4.59, 4.59, 9.39], [-4.59, 4.59, 11.55], [-3.06, 9.18, 11.54], [-6.14, 3.08, 13.68], [-4.59, 4.61, 13.71], [-4.56, 4.59, 15.83], [-6.08, 3.07, 15.84], [-5.99, 3.08, 17.85], [-4.49, 4.63, 18.12], [-4.59, 7.65, 7.32], [-6.12, 6.12, 7.22], [-6.12, 6.12, 9.41], [-4.59, 7.65, 9.39], [-4.59, 7.65, 11.55], [-6.12, 6.12, 11.54], [-6.12, 6.13, 13.72], [-4.59, 7.66, 13.72], [-4.56, 7.66, 15.87], [-6.1, 6.13, 15.93], [-6.01, 6.17, 18.0], [-4.48, 7.66, 18.04], [-7.65, 4.59, 7.32], [-6.12, 9.18, 7.22], [-6.12, 9.18, 9.41], [-7.65, 4.59, 9.39], [-7.65, 4.59, 11.55], [-6.12, 9.18, 11.54], [-6.12, 9.18, 13.72], [-7.65, 4.59, 13.72], [-7.65, 4.61, 15.87], [-6.12, 9.17, 15.97], [-6.08, 9.17, 18.05], [-7.6, 4.57, 18.02], [-1.53, 4.59, 7.32], [-3.06, 3.06, 7.22], [-3.06, 3.06, 9.41], [-1.53, 4.59, 9.39], [-1.53, 4.59, 11.55], [-3.06, 3.06, 11.54], [-3.05, 3.07, 13.68], [-1.53, 4.59, 13.7], [-1.52, 4.6, 15.79], [-3.07, 3.06, 15.88], [-2.97, 3.11, 18.01], [-1.5, 4.58, 18.06], [-1.53, 7.65, 7.32], [-3.06, 6.12, 7.22], [-3.06, 6.12, 9.41], [-1.53, 7.65, 9.39], [-1.53, 7.65, 11.55], [-3.06, 6.12, 11.54], [-3.07, 6.12, 13.68], [-1.53, 7.65, 13.71], [-1.51, 7.66, 15.72], [-3.02, 6.13, 15.86], [-2.97, 6.06, 17.91], [-1.53, 7.65, 18.65], [-10.71, 7.65, 7.32], [3.06, 6.12, 7.22], [-0.0, 0.0, 9.41], [-10.71, 7.65, 9.39], [-10.71, 7.65, 11.55], [3.06, 6.12, 11.54], [-9.17, 12.23, 13.7], [-10.7, 7.64, 13.71], [-10.7, 7.62, 15.85], [3.05, 6.1, 15.87], [2.96, 6.12, 17.91], [-10.77, 7.59, 18.0], [1.53, 4.59, 7.32], [-0.0, 3.06, 7.22], [-0.0, 3.06, 9.41], [1.53, 4.59, 9.39], [1.53, 4.59, 11.55], [-0.0, 3.06, 11.54], [0.01, 3.05, 13.69], [1.53, 4.58, 13.7], [1.52, 4.57, 15.82], [-0.01, 3.05, 15.82], [-0.09, 3.0, 17.85], [1.43, 4.59, 17.94], [-1.53, 1.53, 7.32], [-0.0, 6.12, 7.22], [-0.0, 6.12, 9.41], [-1.53, 1.53, 9.39], [-1.53, 1.53, 11.55], [-0.0, 6.12, 11.54], [0.01, 6.11, 13.67], [-1.53, 1.53, 13.7], [-1.56, 1.53, 15.8], [-0.02, 6.14, 15.87], [-0.02, 6.13, 17.96], [-1.58, 1.53, 18.0], [-7.04, 4.39, 31.16], [-7.76, 7.33, 30.96], [-3.27, 8.59, 31.1], [-8.78, 5.56, 31.24], [-6.68, 9.99, 30.52], [-2.74, 6.73, 30.38], [-6.0, 8.01, 30.32], [-3.85, 4.98, 30.39], [-4.74, 3.17, 29.92], [-5.47, 6.06, 29.74], [-4.44, 8.73, 29.22], [-8.18, 5.49, 28.97], [-7.12, 8.15, 28.36], [-3.24, 4.88, 28.14], [-6.54, 6.19, 27.92], [-4.27, 3.12, 27.88], [-2.24, 7.45, 27.67], [-5.94, 4.28, 27.36], [-9.23, 5.54, 27.11], [-3.89, 8.61, 27.13], [-4.9, 6.83, 26.85], [-5.58, 9.71, 26.65], [-7.6, 6.29, 26.07], [-3.71, 2.96, 25.86], [-2.65, 5.64, 25.29], [-3.33, 8.51, 25.1], [-6.69, 9.83, 24.85], [-4.35, 6.75, 24.81], [-5.36, 4.96, 24.58], [-6.01, 7.91, 24.32], [-4.72, 3.04, 24.01], [-7.03, 6.13, 24.07], [-8.08, 4.36, 23.87], [-8.74, 7.21, 23.56], [-7.75, 10.0, 23.02], [-3.79, 6.55, 22.76], [-5.79, 3.15, 22.23], [-6.47, 6.0, 22.08], [-2.2, 7.28, 21.68], [-7.55, 4.22, 21.93], [-5.56, 8.58, 21.64], [-9.18, 5.42, 21.35], [-4.97, 6.69, 20.9], [-7.12, 9.58, 20.93], [-7.99, 7.76, 20.31], [-4.48, 4.77, 20.27], [-3.48, 7.66, 19.99], [-7.12, 4.32, 19.93], [0.61, 4.39, 31.16], [-0.11, 7.33, 30.96], [-10.92, 8.59, 31.1], [-1.13, 5.56, 31.24], [-2.1, 3.87, 30.52], [-10.39, 6.73, 30.38], [-1.41, 1.89, 30.32], [-8.44, 11.09, 30.39], [-9.33, 9.29, 29.92], [2.17, 6.06, 29.74], [0.15, 2.61, 29.22], [-0.54, 5.49, 28.97], [-2.53, 2.03, 28.36], [-7.83, 11.0, 28.14], [1.1, 6.19, 27.92], [-8.86, 9.23, 27.88], [-9.88, 7.45, 27.67], [1.71, 4.28, 27.36], [-1.58, 5.54, 27.11], [0.7, 2.49, 27.13], [-0.31, 0.71, 26.85], [-0.99, 3.59, 26.65], [0.05, 6.29, 26.07], [-8.3, 9.07, 25.86], [-10.33, 5.68, 25.29], [-11.0, 8.53, 25.1], [-2.09, 3.71, 24.77], [0.21, 0.65, 24.78], [2.23, 5.0, 24.59], [-1.43, 1.81, 24.24], [-9.32, 9.17, 24.06], [0.6, 6.13, 23.98], [-0.44, 4.35, 23.69], [-1.12, 7.2, 23.51], [-3.15, 3.87, 22.9], [-11.44, 6.62, 22.71], [-10.42, 9.31, 22.31], [1.14, 6.15, 21.93], [-9.68, 7.42, 21.71], [0.09, 4.34, 21.7], [-0.95, 2.53, 21.4], [-1.64, 5.32, 21.08], [-0.27, 0.6, 20.75], [-2.63, 3.58, 20.65], [-3.7, 1.85, 20.56], [-8.59, 10.89, 20.37], [-10.85, 7.69, 20.03], [1.16, 4.24, 19.92]], "largest_force_eV_per_A": 0.051}, "run_times": ["structure search with the learned potential PET-MAD and D3 (216 atoms): 339 s on 16 vCPUs (AMD EPYC).", "r²SCAN+rVV10 relaxation of a slab in our DFT code, 7 runs (96 to 216 atoms): 64 to 771 s each on 16 vCPUs (AMD EPYC, Intel Xeon).", "r²SCAN+rVV10 single point of a slab in our DFT code, 7 runs (96 to 216 atoms): 31 to 671 s each on 16 vCPUs (AMD EPYC, Intel Xeon)."]}